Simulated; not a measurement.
{"formula": "Mg2CrSbO6", "space_group": "P2_1/m", "property": "effective masses", "method": {"name": "r²SCAN+U without spin–orbit coupling or phonons, as the bare bands' conductivity masses, averaged over each edge's carriers at 300 K", "program": "The DFT code and BoltzTraP2 26.3.1"}, "notes": ["A carrier's mass is the harmonic mean over directions.", "The distance to the next band is the least at one k-point, among the states within 0.1 eV of the edge.", "A density-of-states mass is that of one band with both spins which would hold as many carriers.", "The moments are held in their order, which a real crystal may have lost at 300 K. Another order, even of nearly the same energy, can halve or double a heavy mass.", "These masses can depend strongly on the U, and with the same U two codes differed by a quarter in one of our tests. Real carriers in such a crystal may hop as small polarons, which are left out.", "The remaining notes are on the crystal's structure and ground state.", "In our tests on oxides, the gap in r²SCAN with a U missed measured ones by 0.5 eV on average, and was about as often too wide as too narrow.", "r²SCAN+U can choose the wrong magnetic order, or give one to a crystal that really has none."], "caution": "Some of these results are doubtful; see the notes after them.", "structure": {"cell": {"a": 5.098, "b": 7.53, "c": 5.301, "beta": 90.35}, "sites": [["Mg", "2e", 0.0186, 0.25, 0.5722], ["Mg", "2e", 0.5006, 0.25, 0.0398], ["Cr", "2a", 0, 0, 0], ["Sb", "2d", 0.5, 0, 0.5], ["O", "2e", 0.6373, 0.25, 0.4308], ["O", "2e", 0.8746, 0.25, 0.9313], ["O", "4f", 0.1829, 0.0696, 0.3184], ["O", "4f", 0.3226, 0.0695, 0.8105]], "relaxed_in": "r²SCAN+U (U = 1 eV on Cr)", "starting_structure": "a calculated one from the Alexandria database"}, "values": {"electron_mass_mₑ": 0.73, "electron_masses_by_direction_mₑ": {"at 6° from [10−1]": 0.61, "at 9° from [101]": 0.76, "along b": 0.85}, "electron_density_of_states_mass_mₑ": 0.51, "effective_density_of_conduction_states_at_300_K_per_cm3": 9e+18, "conduction_bottom_at": "Γ", "distance_to_the_next_conduction_band_of_its_spin_eV": 0.48, "distance_to_the_conduction_bottom_of_the_other_spin_eV": 0.04, "hole_mass_mₑ": 3.7, "hole_masses_by_direction_mₑ": {"along b": 1.6, "at 2° from c": 7.9, "at 2° from the normal to the bc plane": 24}, "hole_density_of_states_mass_mₑ": 3.3, "effective_density_of_valence_states_at_300_K_per_cm3": 1.5e+20, "valence_top_at": "Γ", "distance_to_the_next_valence_band_of_its_spin_eV": 0.15, "distance_to_the_valence_top_of_the_other_spin_eV": 1.21}, "ground_state": {"method": "r²SCAN+U", "program": "dft", "energy_above_hull_meV_per_atom": 92, "magnetic_order": "ferromagnetic", "kind_of_order_is_decided_in_this_method": false}, "notes_on_the_results": {"notes": ["The remaining notes are on the crystal's structure and ground state.", "The magnetic order is undecided, since the lowest states are too close to rank with confidence."], "on_the_method": {"known_error": "We have no test on magnets or on bands as narrow as its holes', whose masses depend strongly on the functional and the U, and whose real carriers often hop as small polarons."}}, "run_times": {"this_property": ["r²SCAN+U single point with band energies, 5 runs (20 atoms, 256 k-points, spin-polarised): from 30 s (bands at 78 k-points) to 53 s (bands at 320 k-points) on 16 vCPUs (AMD EPYC), summing to 3.5 min.", "BoltzTraP2, band interpolation and Boltzmann transport (20 atoms, 7 bands, 586 irreducible k-points): 5 s on 4 vCPUs (AMD EPYC).", "Together these used 56 vCPU-minutes."]}}